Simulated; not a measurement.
{"formula": "La4CuO7", "space_group": "C2/m", "property": "refractive index and optical absorption", "method": {"name": "r²SCAN by independent particles, moved to HSE06's gap, without excitons, local fields, phonons or spin–orbit coupling", "program": "dft", "known_error": "We have no test on magnets, and in our tests on 54 other crystals with direct gaps over 1.2 eV, it missed the refractive index measured below the gap by 3% on average."}, "notes": ["The onsets share the error of HSE06's gap. In our tests on nine magnetic oxides of copper, HSE06's gap was always wider than the measured one, by 1.4 eV on average.", "The remaining notes are on the crystal's structure and ground state.", "r²SCAN can choose the wrong magnetic order, or give one to a crystal that really has none."], "caution": "Some of these results are doubtful; see the notes after them.", "values": {"refractive_index_at_long_wavelengths": 2.12, "electronic_permittivity": 4.51, "refractive_index_at_589_nm": 2.21, "refractive_index_at_589_nm_by_polarisation": {"at 61° from c": 2.0, "at 18° from a": 2.08, "along b": 2.56}, "birefringence_at_long_wavelengths": 0.378, "birefringence_at_589_nm": 0.562, "abbe_number": 12, "onset_of_direct_absorption_at_1_per_μm_eV": 3.35, "onset_above_band_gap_eV": 0.11, "onset_of_direct_absorption_at_10_per_μm_eV": 3.35, "direct_absorption_at_589_nm_per_μm": 0, "efficiency_of_an_ideal_solar_cell_0.5_μm_thick_by_direct_absorption_percent": 1.9}, "structure": {"cell": {"a": 13.371, "b": 4.047, "c": 9.22, "beta": 133.11}, "sites": [["La", "4i", 0.2551, 0, 0.8481], ["La", "4i", 0.4176, 0, 0.6185], ["Cu", "2a", 0, 0, 0], ["O", "2b", 0, 0.5, 0], ["O", "4i", 0.0823, 0, 0.8941], ["O", "4i", 0.2046, 0, 0.5559], ["O", "4i", 0.3669, 0, 0.2988]], "relaxed_in": "r²SCAN", "starting_structure": "a calculated one, made by putting other elements into a structure from the Materials Project or the Crystallography Open Database and relaxing it with the learned potential PET-OMat"}, "ground_state": {"method": "r²SCAN", "program": "dft", "energy_above_hull_meV_per_atom": 0, "magnetic_order": "antiferromagnetic"}, "notes_on_the_results": {"notes": ["Every transition is moved up by 2.19 eV, which makes the least direct gap 3.35 eV, as in HSE06. The band gap in HSE06 is 3.24 eV, and without phonons nothing is absorbed between the two.", "The transition across r²SCAN's least direct gap is allowed: its Kane energy 2|p|²/m is 1.2 eV, as a mean over polarisations.", "Some polarisation reaches 1 per μm at 3.35 eV, and at 4.89 eV all of them do, a spread of 1.54 eV.", "Up to 10 eV, the mean ε₂, smoothed, has peaks of 7.5 at 3.4 eV, 0.89 at 5.1 eV, 1.9 at 6.6 eV and 5.8 at 8.5 eV.", "The mean indices, the absorption, its onsets and the efficiency are from n and k averaged over the three principal polarisations, whose permittivities are the eigenvalues of the complex tensor. The electronic permittivity is the mean of those eigenvalues in the static limit, and so needn't be the mean index squared.", "The shift exceeds the gap that it corrects, so the strength of the absorption near the edge is uncertain. Where that absorption is strong, the index is uncertain too, even at long wavelengths. In a magnet one shift for all transitions is crude, and those within an ion's own shell, which colour many such crystals, are missing. r²SCAN misplaces the f levels of La, so the transitions from or to them are unreliable.", "The remaining notes are on the crystal's structure and ground state.", "Without a U, the gap in r²SCAN of a compound with moments on an open d shell can be several times too narrow."]}, "run_times": {"this_property": ["HSE06 single point with band energies (24 atoms, 18 k-points, bands at 3 k-points, spin-polarised): 4.7 min on 16 vCPUs (AMD EPYC).", "r²SCAN single point with independent-particle optics, 2 runs (24 atoms, 112 k-points, spin-polarised): 82 s (1 k-point for the optics, 128 empty bands) and 34 min (172 empty bands) on 16 vCPUs.", "Together these used 11 vCPU-hours."]}}